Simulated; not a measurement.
{"formula": "CsRbTl2Te2", "space_group": "P-3m1", "property": "effective masses", "method": {"name": "r²SCAN+rVV10 without spin–orbit coupling or phonons, as the bare bands' conductivity masses, averaged over each edge's carriers at 300 K", "program": "The DFT code and BoltzTraP2 26.3.1", "known_error": "Without spin–orbit coupling, masses in compounds of Tl, Pb, Bi, Po or At can be far off, and in our tests on two lead chalcogenides were about four times the measured ones or more."}, "notes": ["A carrier's mass is the harmonic mean over directions.", "The distance to the next band is the least at one k-point, among the states within 0.1 eV of the edge.", "Spin–orbit coupling on its heavy atoms can change the masses markedly.", "Coordinates of k are in the reciprocal axes of the conventional cell.", "The remaining notes are on the crystal's structure and ground state.", "The gap in r²SCAN+rVV10 is typically 20 to 30% too narrow, by our tests.", "With spin–orbit coupling a gap in r²SCAN+rVV10 is usually too narrow, so it needn't be nearer the real one than the gap without."], "values": {"electron_mass_mₑ": 0.41, "electron_masses_by_direction_mₑ": {"in the ab plane": 0.32, "along c": 0.88}, "electron_density_of_states_mass_mₑ": 1.5, "effective_density_of_conduction_states_at_300_K_per_cm3": 4.7e+19, "conduction_bottom_at": "near k = (0.17, 0.17, 0)", "distance_to_the_next_conduction_band_eV": 0.53, "hole_mass_mₑ": 0.7, "hole_masses_by_direction_mₑ": {"in the ab plane": 0.61, "along c": 0.98}, "hole_density_of_states_mass_mₑ": 1.7, "effective_density_of_valence_states_at_300_K_per_cm3": 5.3e+19, "valence_top_at": "near k = (0.34, 0.3, 0.5)", "distance_to_the_next_valence_band_eV": 0.0}, "structure": {"cell": {"a": 5.851, "c": 7.861}, "sites": [["Cs", "1a", 0, 0, 0], ["Rb", "1b", 0, 0, 0.5], ["Tl", "2d", "1/3", "2/3", 0.2967], ["Te", "2d", "1/3", "2/3", 0.7202]], "relaxed_in": "r²SCAN+rVV10", "starting_structure": "a calculated one from the Alexandria database"}, "ground_state": {"method": "r²SCAN+rVV10", "program": "dft", "energy_above_hull_meV_per_atom": 25, "magnetic_order": "none"}, "run_times": {"this_property": ["r²SCAN+rVV10 single point with band energies, 2 runs (6 atoms, 48 k-points): 5 s (bands at 2 k-points) and 9 s (bands at 38 k-points) on 4 vCPUs (Intel Xeon).", "r²SCAN+rVV10 single point with band energies, 5 runs (6 atoms, 48 k-points): from 4 s (bands at 232 k-points) to 16 s (bands at 320 k-points) on 16 vCPUs, summing to 42 s.", "BoltzTraP2, band interpolation and Boltzmann transport (6 atoms, 5 bands, 738 irreducible k-points): 20 s on 4 vCPUs (Intel Xeon).", "Together these used 13 vCPU-minutes."]}}